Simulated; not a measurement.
{"step": "cyclo[CCHCHCHCHCH]* → cyclo[CCCHCHCHCH]* + H*", "face": "Rh(211)", "about": "Part of a network of reactions for the thermal atomic layer deposition of Rh on itself. The slab was cut from the crystal at rev-vdW-DF2's lattice (a = 3.811 Å), and is 8.4 Å thick, with its lowest 50% of atoms held. It has (111) terraces three atoms wide, between (100) steps. In rev-vdW-DF2's tests of this slab with Cl, CO and an adatom, a finer k-mesh than the energies' moved an energy of adsorption by up to 0.02 eV (1.3%), a wider cell (where the site was the same) by 0.006 eV (0.4%), and more held layers by 0.03 eV (1.7%), where the percentages are of those energies' mean size. The clean slab has no moment in rev-vdW-DF2, but r²SCAN+rVV10 has a magnetic state that is 2 meV an atom lower, which isn't used.", "method": "Plane-wave PAW DFT in our DFT code. rev-vdW-DF2 made the structures and vibrations, from starts that learned potentials proposed, and r²SCAN+rVV10, optB88-vdW and RPBE are single points on those structures. optB88-vdW is close kin to rev-vdW-DF2, so their agreement shows little, and RPBE has no dispersion, so it binds large fragments too weakly. A star marks what is adsorbed. Each fragment is alone in its cell on a clean face, where a film that grows is crowded and rough. Energies are electronic, with no zero-point energy unless they say so. The slab is Rh72, with its lowest 36 atoms held, in a cell of 1.07 nm² by 25 Å, with a dipole correction. Its k-mesh is 2×2 shifted for structures and 3×3 for energies, which are extrapolated from a Gaussian smearing of 0.2 eV. Each energy had a search for lower electronic states. rev-vdW-DF2's also tested for a magnet, and the other methods have spin only where it found one. Wavenumbers are with the slab held still, so by the reduced mass the stretch of a bond to one of its atoms is too low, by up to about half where that atom is much the lighter. Reactants and products are each at their lowest found, and apart, from runs that aren't among those timed here. Atoms count as bonded within 1.22 times the sum of their covalent radii plus 0.1 Å, and hollows of different stacking aren't told apart.", "search": "The learned potential PET-MAD began 18 scans and 40 guesses with the bonds half made, and refined the lowest, which it also tried at 24 other places. Another learned potential climbed from 32 copies of the lowest tops. DFT tried 2 of the lowest paths, and a lower one may exist. Moves between sites and conformers are taken to be faster than the step. One calculator jumped between all these structures, which is the likely cause of any warning on its trajectory's energy.", "known_errors": ["Against 15 barriers of small molecules on Ru, Rh, Ir and NiAl, derived from measurements (three are those of functionals that match molecular beams, one of them RPBE), the mean absolute error was 0.41 eV (46% of the mean size) in rev-vdW-DF2, 0.50 (55%) in r²SCAN+rVV10, 0.35 (39%) in optB88-vdW and 0.16 (18%) in RPBE. On average rev-vdW-DF2 put the 7 from the gas 0.56 eV (77%) too low, the 5 splittings on the surface 0.29 eV (31%) too low and the 3 recombinations 0.28 eV (22%) too high. In rev-vdW-DF2, 29 differences between them of over 0.2 eV (0.87 on average) were 58% off, and 86% had the right sign. So rev-vdW-DF2 missed our pass mark (0.2 eV and 25%, with differences under 50% off and 85% right in sign). RPBE met it. Trends between faces are barely tested. No measured case had a halogen, a precursor or a large ligand, or was on Mo or a silicide.", "A random 162 steps were searched again on PET-MAD alone, about three times as hard and from another seed. In rev-vdW-DF2 its top was over 0.1 eV lower (about 14% of a typical barrier) in 24, and that much higher in 11. Only 10 of the lower ones were converged saddles that lead to the products, and those were at most 0.5 eV lower.", "As a test of the program alone, VASP made r²SCAN+rVV10 single points on the same structures for 1099 steps of smaller fragments without spin. Its barriers differed from our DFT code's by a mean 0.004 eV (0.6% of their mean size), and by at most 0.03."], "outcome": "The top is a saddle that was converged on DFT's forces, with a negative curvature along its mode. DFT relaxations from its two sides gave the structures before and after it. Those could stop at 0.05 eV/Å, so either may be a shelf and no true minimum.", "top_above_the_reactants_eV": {"rev-vdW-DF2": 0.75, "r²SCAN+rVV10": 0.81, "optB88-vdW": 0.81, "RPBE": 0.79, "range": "0.06 eV, 8% of their mean size (0.06 eV without RPBE)"}, "reaction_energy_eV": {"rev-vdW-DF2": 0.13, "r²SCAN+rVV10": 0.21, "optB88-vdW": 0.15, "RPBE": 0.03, "range": "0.18 eV, 138% of their mean size (0.08 eV without RPBE)", "signs": "too near zero to tell"}, "rates": {"about": "By transition-state theory, at kT/h over the highest in free energy of the top and the two sides, with no tunnelling, diffusion or count of equivalent paths. Where two fragments meet, a constant is per site, and is to be multiplied by both coverages. The adsorbate's atoms vibrate harmonically on a rigid slab, with imaginary modes and those under 50 cm⁻¹ raised to that, which understates the entropy of what is loosely bound.", "°C": [200, 300, 400], "forward": {"rev-vdW-DF2_zero_point_change_to_the_top_eV": -0.16, "rev-vdW-DF2_prefactor_over_the_top_at_300_°C_per_s": "6.4e+12", "log10_rate_constant_per_s": {"rev-vdW-DF2": [6.4, 7.6, 8.4], "r²SCAN+rVV10": [5.8, 7.1, 8.0], "optB88-vdW": [5.8, 7.1, 8.0], "RPBE": [6.0, 7.3, 8.1], "range": [0.6, 0.5, 0.4], "range_without_RPBE": [0.6, 0.5, 0.4]}}, "backward": {"rev-vdW-DF2_zero_point_change_to_the_top_eV": -0.04, "rev-vdW-DF2_prefactor_over_the_top_at_300_°C_per_s": "5.8e+12", "log10_rate_constant_per_s": {"rev-vdW-DF2": [6.5, 7.6, 8.4], "r²SCAN+rVV10": [6.8, 7.9, 8.6], "optB88-vdW": [6.1, 7.3, 8.1], "RPBE": [5.0, 6.4, 7.4], "range": [1.8, 1.5, 1.2], "range_without_RPBE": [0.7, 0.6, 0.5]}}}, "in_rev-vdW-DF2": {"apart": {"cyclo[CCHCHCHCHCH]*": "C to 3 Rh; C to 1 Rh (×4); C to 2 Rh", "cyclo[CCCHCHCHCH]*": "C to 2 Rh (×2); C to 1 Rh (×4)", "H*": "H to 2 Rh"}, "along_the_path": {"before": {"eV_against_the_top_on_the_structures_mesh": -0.76, "parting_C2–H3_Å": 1.1, "bonded": "C to 3 Rh; C to 1 Rh (×4); C to 2 Rh"}, "top": {"eV_against_the_top_on_the_structures_mesh": 0.0, "parting_C2–H3_Å": 1.59, "bonded": "C to 3 Rh; C to 2 Rh; H to 1 Rh; C to 1 Rh (×4)"}, "after": {"eV_against_the_top_on_the_structures_mesh": -0.57, "parting_C2–H3_Å": 3.12, "bonded": "C to 3 Rh; C to 2 Rh; H to 3 Rh; C to 1 Rh (×4)"}}, "at_the_top": {"bonds_to_the_slab_Å": {"C1–Rh(s)": [1.94, 2.43, 2.49], "C2–Rh(s)": [2.11, 2.18], "H3–Rh(s)": [1.62], "C4–Rh(s)": [2.21], "C6–Rh(s)": [2.15], "C8–Rh(s)": [2.18], "C10–Rh(s)": [2.4]}, "own_bonds_Å": {"C1–C2": 1.44, "C2–C4": 1.47, "C4–C6": 1.44, "C6–C8": 1.46, "C1–C10": 1.44, "C8–C10": 1.45}, "bader_charge_e": -0.42, "bader_charges_e": {"C1": -0.17, "C2": -0.16, "C4": -0.07, "C6": -0.08, "C8": -0.09, "C10": -0.08}, "work_function_eV": {"clean": 5.15, "with_it": 4.48}, "d_band_centre_of_the_bonded_atoms_when_clean_eV": -1.78, "largest_move_of_a_slab_atom_Å": 0.3, "wavenumbers_cm-1": "808i 119 194 228 265 331 339 423 462 487 562 608 631 719 777 805 862 875 917 966 995 1101 1118 1263 1292 1311 1355 1381 1837 3006 3017 3045 3061", "structure_Å": "C1 0.00 0.00 0.53; C2 0.89 -1.13 0.62; H3 2.35 -0.79 1.13; C4 0.42 -2.26 1.43; H5 1.16 -2.96 1.85; C6 -0.91 -2.24 1.98; H7 -1.16 -2.96 2.77; C8 -1.82 -1.12 1.79; H9 -2.61 -0.98 2.54; C10 -1.32 0.05 1.10; H11 -1.76 1.02 1.33; Rh(s) -1.71 0.31 -1.25; Rh(s) 0.37 -1.44 -1.40; Rh(s) 0.76 1.28 -0.72; Rh(s) 2.71 -0.62 -0.45; Rh(s) -1.03 -3.22 0.07; Rh(s) -3.14 -1.51 0.09"}}, "run_times": ["a search for a fragment's poses with the learned potential PET-MAD (83 atoms): 571 s on 16 vCPUs (Intel Xeon).", "a search for a step's saddles with the learned potential PET-MAD (83 atoms): 595 s on 16 vCPUs (AMD EPYC).", "rev-vdW-DF2 search for a saddle and its ends in our DFT code, with the learned potential PET-MAD choosing the steps (83 atoms): 888 s on 16 vCPUs (AMD EPYC).", "rev-vdW-DF2 relaxation of a slab in our DFT code (72 atoms): 34 s on 16 vCPUs (AMD EPYC).", "rev-vdW-DF2 single point on a slab in our DFT code, with a search for lower electronic states, 3 runs (72 to 83 atoms): 25 to 397 s each on 16 vCPUs (AMD EPYC).", "r²SCAN+rVV10 single point on a slab in our DFT code, with a search for lower electronic states, 2 runs (72 to 83 atoms): 122 to 295 s each on 16 vCPUs (AMD EPYC).", "optB88-vdW single point on a slab in our DFT code, with a search for lower electronic states, 2 runs (72 to 83 atoms): 38 to 107 s each on 16 vCPUs (AMD EPYC, Intel Xeon).", "RPBE single point on a slab in our DFT code, with a search for lower electronic states, 2 runs (72 to 83 atoms): 29 to 46 s each on 16 vCPUs (AMD EPYC).", "searches for saddles and their ends with a learned potential, and not DFT (83 atoms): 26 s on one shared H100.", "rev-vdW-DF2 force constants of an adsorbate by finite differences in our DFT code, 2 runs (83 atoms): 763 to 1,775 s each on 16 vCPUs (AMD EPYC, Intel Xeon)."]}